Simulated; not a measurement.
{"formula": "MgHgSn2As4", "space_group": "I-4", "property": "point defect", "of": {"defect": "C on As's site"}, "method": {"name": "DD-RSH-CAM supercell at one k-point, with the atoms held where r²SCAN+rVV10 left them after a search in PBEsol, and corrected for its size", "program": "VASP 6.6.1, with our DFT code for the band gap and the permittivities, and pydefect 0.10.1 for the correction", "known_error": "Four deep acceptors' levels were 0.4 to 1.2 eV deeper than measured."}, "notes": ["Those differ slightly, which adds to the error of any difference between the runs, and can by itself fail a check.", "Only the nearest neighbours are listed, so longer bonds may be left out.", "A shallow level's depth isn't the hybrid's own, since the model takes its mass and permittivity from the study in r²SCAN.", "The remaining notes are on the crystal's structure and ground state.", "The ground state's two gaps alone don't show whether spin–orbit coupling has inverted the bands."], "caution": "Some of these results are doubtful; see the notes after them.", "values": {"host_band_gap_eV": 0.51, "stable_charges": [0, -1], "transition_levels": [{"charges": "0/-1", "above_valence_band_eV": 0.01, "below_conduction_band_eV": 0.49, "kind": "shallow acceptor"}]}, "structure": {"cell": {"a": 6.095, "c": 11.921}, "sites": [["Mg", "2a", 0, 0, 0], ["Hg", "2c", 0, 0.5, 0.25], ["Sn", "2b", 0, 0, 0.5], ["Sn", "2d", 0, 0.5, 0.75], ["As", "8g", 0.2467, 0.2518, 0.8766]], "relaxed_in": "r²SCAN+rVV10", "starting_structure": "a calculated one from the Open Quantum Materials Database"}, "ground_state": {"method": "r²SCAN+rVV10", "program": "our DFT code", "energy_above_hull_meV_per_atom": 13, "magnetic_order": "none"}, "notes_on_the_results": {"notes": ["Charges from +1 to −1 were calculated, in a supercell of 48 atoms whose images lie 11.3 Å apart. There, at one mean-value k-point, away from Γ, VASP relaxed ten defect structures with PBEsol, and then, with r²SCAN+rVV10, the best at each charge that the defect held. A relaxation stops, often at its first step in the second functional, once it is predicted to gain under 4 meV more in the first or 8 meV in the second, and that gain is counted. One that runs out of steps may have up to 50 meV left. The size correction (after Kumagai and Oba) uses a static permittivity of 15.8 to 17.1 by axis, from our DFT code's perturbation theory with r²SCAN. That functional gives this crystal a direct gap of only 0.19 eV, so the permittivity is a rough one, from a coarse k-mesh that avoids the points of high symmetry.", "VASP then ran DD-RSH-CAM on two of the defect's structures and on the perfect cell, with the atoms held. Those are the states that were stable in r²SCAN or might become so, and the hybrid hasn't tested any other charge. The valence-band top is the perfect cell's highest level, moved by r²SCAN's step from its k-point to the true top, and the gap of 0.5 eV is DD-RSH-CAM's by our DFT code. These values leave out spin–orbit coupling, which narrows the ground state's gap by 0.09 eV. DD-RSH-CAM's share of exact exchange falls from 100% at short range to 7% at long range, which is the inverse of the crystal's electronic permittivity, and is half way between at 0.4 Å.", "As the Fermi level rises through the gap, the defect's charge goes from 0 to −1. (0/−1) is shallow: no deeper state of its hole was found, and a hydrogen-like model with a calculated band mass of 0.29 free-electron masses binds it by roughly 0.014 eV. No positive state was found to be stable in the gap.", "Counting from the valence-band top, the study from r²SCAN+rVV10's energies, in HSE06's gap of 0.5 eV, has (0/−1) shallow, about 0.014 eV from the valence-band top by a hydrogen-like model.", "At a charge of −1, it has 1 Mg at 2.16 Å, 2 Sn at 2.18 Å and 1 Hg at 2.23 Å, where As had 1 Mg at 2.60 Å, 2 Sn at 2.61 Å and 1 Hg at 2.65 Å.", "In DD-RSH-CAM some of the charge is in a band at a charge of 0, so that state is left out.", "These further numbers aren't settled. A state at a charge of 0 isn't counted, since some of the charge is in a band. If it is counted, then by DD-RSH-CAM's own states, at 0 and −1, (0/−1) lies 0.08 eV above the valence-band top. The energy of so spread a hole depends on the cell. At its one k-point, the perfect crystal's highest filled level lies 0.17 eV below the valence-band top, and the hole gains up to 0.12 eV by exchange with itself.", "The remaining notes are on the crystal's structure and ground state.", "In r²SCAN+rVV10, a gap as narrow as this crystal's is often half the real one, or less."]}, "run_times": {"this_property": ["Our DFT code, r²SCAN DFPT permittivity and Born charges with their ground state (8 atoms, 200 k-points, 8×8×8 k-mesh for the density and further k-points of its own for the field's response): 3.6 min on 16 vCPUs (Intel Xeon).", "Our DFT code, RPA@r²SCAN dielectric matrix at one q-point with its ground state (8 atoms, 4 k-points, 924 empty bands, 150 eV screening cutoff): 23 s on 16 vCPUs (AMD EPYC).", "Our DFT code, DD-RSH-CAM single point (8 atoms, 75 k-points): 67 s on 16 vCPUs (AMD EPYC).", "Our DFT code, DD-RSH-CAM's screened stand-in single point with band energies (8 atoms, 75 k-points, bands at 3 k-points): 97 s on 16 vCPUs (AMD EPYC).", "Our DFT code, r²SCAN single point, 2 runs (8 atoms): 10 s (4×4×4 k-mesh) and 21 s (200 k-points) on 4 vCPUs (Intel Xeon Platinum 8259CL).", "Our DFT code, r²SCAN single point with band energies, 3 runs (8 atoms, 5×5×5 k-mesh): from 15 s (bands at 3 k-points) to 30 s (bands at 97 k-points) on 4 vCPUs (Intel Xeon), summing to 62 s.", "Our DFT code, HSE06 single point (8 atoms, 75 k-points): 71 s on 16 vCPUs (AMD EPYC).", "Our DFT code, HSE06 single point with band energies (8 atoms, 75 k-points, bands at 3 k-points): 2.0 min on 16 vCPUs (AMD EPYC).", "Our DFT code, r²SCAN single point with band energies (8 atoms, 75 k-points, bands at 4 k-points): 12 s on 4 vCPUs (AMD EPYC).", "Our DFT code, r²SCAN DFPT permittivity and Born charges with their ground state (8 atoms, 4×4×4 k-mesh): 3.4 min on 16 vCPUs (AMD EPYC).", "Our DFT code, r²SCAN DFPT Γ-point phonons with their ground state (8 atoms, 4×4×4 k-mesh): 11 min on 16 vCPUs (AMD EPYC).", "pydefect, finite-size charge corrections, 10 runs: 2 to 4 s each on 4 vCPUs (AMD EPYC), summing to 30 s.", "Its runs, timed or not, include those on the perfect crystal, and the semilocal search for the defect's structures."]}}